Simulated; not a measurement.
{"formula": "Pt3Bi4Te2", "space_group": "P31m", "property": "one free layer's structure and bands, and the energy to peel it off the crystal", "method": {"name": "r²SCAN+rVV10", "program": "dft", "known_error": "In our tests its exfoliation energies lay within the wide scatter of measurements for three crystals and 35% under the one measurement for a fourth, and of gapless layers only graphene has been compared, whose work function it put 0.3 eV too low."}, "notes": ["The layer is polar, so its work functions are for its lower face and then its upper one, by the heights in its structure.", "The layer's values leave out spin–orbit coupling.", "The layer was relaxed with about 14 Å of vacuum between its images, keeping its symmetry, and wasn't tested for distortions or unstable vibrations. Its cell is converged to about 0.3% by its stress, with any steps made between relaxations in fixed cells.", "The space group and the ground state are the bulk crystal's, as are the sizes of the errors in the later notes, though their warnings about the method hold for the layer too."], "caution": "Some of these results are doubtful; see the notes after them.", "values": {"exfoliation_energy_meV_per_Å2": 48.6, "exfoliation_energy_meV_per_atom": 234, "layer_band_gap_eV": 0.0, "layer_states_at_fermi_level_per_eV_per_atom": 0.43, "layer_work_function_eV": [4.04, 4.28], "layer_step_in_vacuum_level_eV": 0.23, "layer_magnetic_order": "none", "layer_thickness_between_outermost_nuclei_Å": 2.73, "layer_strain_when_freed_percent": 0.6, "layer_spacing_in_the_crystal_Å": 5.46, "shortest_contact_between_layers_Å": 3.46}, "structure": {"free_layer": {"layer_group_in_its_standard_setting": "p31m", "cell": {"a": 7.111, "b": 7.111, "gamma": 120.0}, "columns": ["element", "x", "y", "height_Å"], "atoms": [["Pt", 0.0, 0.6596, 0.085], ["Pt", 0.3404, 0.3404, 0.085], ["Pt", 0.6596, 0.0, 0.085], ["Bi", 0.0, 0.3151, -1.363], ["Bi", 0.3151, 0.0, -1.363], ["Bi", 0.6849, 0.6849, -1.363], ["Bi", 0.0, 0.0, 1.363], ["Te", 0.3333, 0.6667, 1.314], ["Te", 0.6667, 0.3333, 1.314]], "relaxed_in": "r²SCAN+rVV10"}, "bulk_crystal": {"cell": {"a": 7.07, "c": 5.463}, "sites": [["Pt", "3c", 0.3393, 0, 0], ["Bi", "1a", 0, 0, 0.2545], ["Bi", "3c", 0.6788, 0, 0.7325], ["Te", "2b", "1/3", "2/3", 0.2402]], "relaxed_in": "r²SCAN+rVV10", "starting_structure": "a calculated one, made by putting other elements into a structure from the Materials Project or the Crystallography Open Database and relaxing it with the learned potential PET-OMat"}}, "ground_state": {"method": "r²SCAN+rVV10", "program": "dft", "energy_above_hull_meV_per_atom": 27, "magnetic_order": "none"}, "notes_on_the_results": {"notes": ["The shortest contact between the crystal's layers is Bi–Bi, which may be partly a chemical bond, unlike those in the van der Waals crystals of our tests."]}, "run_times": {"this_property": ["r²SCAN+rVV10 single point, 9 runs (9 atoms): from 12 s to 75 s (both of those: 768 k-points) on 16 vCPUs, summing to 4.0 min.", "r²SCAN+rVV10 single point, 2 runs (9 atoms, 64 k-points, cell with vacuum): 15 to 25 s each on 4 vCPUs (AMD EPYC).", "r²SCAN+rVV10 relaxation in a fixed cell, 3 runs (9 atoms, 64 k-points, cell with vacuum): from 14 s to 17 s (both of those: 7 steps) on 16 vCPUs, summing to 46 s.", "r²SCAN+rVV10 single point with band energies (9 atoms, 64 k-points, bands at 54 k-points, cell with vacuum): 24 s on 16 vCPUs (Intel Xeon).", "Together these used 85 vCPU-minutes."]}}